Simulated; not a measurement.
{"formula": "Mn(HSO4)2", "space_group": "P2_1/c", "property": "magnetic ordering temperature, exchange couplings and magnons", "method": {"name": "r²SCAN+U (U = 1.7 eV on Mn) fit to collinear orders' energies, with a classical Monte Carlo", "program": "The DFT code and UppASD 6.0.2", "known_error": "On oxides and fluorides with a U it was mostly too low, and came within a quarter of the measured ordering temperature for 7 of 9 in our first test but only 1 of 11 in a second, where it gave 0.1 to 2 times the measured one, and it was far too high for a ferromagnetic iodide."}, "notes": ["These values belong to the calculated collinear order, which may well not be the real one, and another order would have others.", "The couplings are from the energies of collinear orders, with the relaxed crystal held. 17 runs were made, in cells of up to 52 atoms. The k-meshes have 16 to 36 points.", "The model leaves out anisotropy, which can hold a collinear order against a small gain.", "The Curie–Weiss temperature is much rougher than an ordering temperature, and can have the wrong sign where couplings compete.", "A coupling's neighbours are the number of such pairs that an atom of its first site has, on average.", "With the same couplings, quantum spins S would have mean-field and Curie–Weiss temperatures (S + 1)/S times as large as these classical ones.", "With a U the couplings and magnons may still be too strong. Classical spins order too low, which can hide that in the temperature.", "The remaining notes are on the crystal's structure and ground state.", "In our tests on oxides of divalent Mn or Ni, the gap in r²SCAN with a U was mostly too narrow, by up to 1.8 eV.", "r²SCAN+U can choose the wrong magnetic order, or give one to a crystal that really has none."], "caution": "Some of these results are doubtful; see the notes after them.", "values": {"neel_temperature_K": null, "mean_field_temperature_K": null, "curie_weiss_temperature_K": -12, "model_keeps_the_order": false, "magnon_bandwidth_meV": null, "mean_spins_with_what_they_induce_μB": {"Mn": 5.0}, "chief_couplings": [{"pair": "Mn–Mn", "distance_Å": 5.04, "neighbours": 2, "spins": "parallel", "J_meV": -0.17}, {"pair": "Mn–Mn", "distance_Å": 5.91, "neighbours": 4, "spins": "opposed", "J_meV": -0.08}, {"pair": "Mn–Mn", "distance_Å": 6.46, "neighbours": 4, "spins": "opposed", "J_meV": -0.59}, {"pair": "Mn–Mn", "distance_Å": 7.52, "neighbours": 2, "spins": "parallel", "J_meV": 0.0}, {"pair": "Mn–Mn", "distance_Å": 8.27, "neighbours": 2, "spins": "parallel", "J_meV": 0.0}, {"pair": "Mn–Mn", "distance_Å": 8.43, "neighbours": 2, "spins": "parallel", "J_meV": 0.0}]}, "structure": {"cell": {"a": 5.043, "b": 8.433, "c": 8.273, "beta": 116.54}, "sites": [["Mn", "2a", 0, 0, 0], ["H", "4e", 0.4341, 0.0166, 0.6514], ["S", "4e", 0.3367, 0.6788, 0.2751], ["O", "4e", 0.0841, 0.6254, 0.3008], ["O", "4e", 0.3055, 0.6549, 0.7171], ["O", "4e", 0.3342, 0.5871, 0.1104], ["O", "4e", 0.38, 0.1507, 0.0682]], "relaxed_in": "r²SCAN+U (U = 1.7 eV on Mn)", "starting_structure": "a calculated one from the Materials Project"}, "ground_state": {"method": "r²SCAN+U", "program": "dft", "energy_above_hull_meV_per_atom": 0, "magnetic_order": "antiferromagnetic"}, "notes_on_the_results": {"notes": ["They are fitted to E = −Σ J e·e over pairs of unit vectors, so a positive J favours parallel spins. There are 6 couplings, out to 8.4 Å, which take in those of longer bonds. The fit misses the energies by 0.00 meV per spin, where those energies span 2.7 meV per spin.", "All of one atom's couplings add up to: Mn +2.33 meV. In such a sum each counts as positive where it favours this order. In the model, parallel spins lie 2.7 meV per spin above this order, with the structure held.", "Cooled in UppASD, the model ends in a spiral or canted state, 0.02 meV per spin below this order. That gain is 1.4% of the cooled state's energy. In that state the Mn–Mn pairs at 5.04 Å that are parallel in this order have a mean cosine of −0.87, and the Mn–Mn pairs at 5.91 Å that are opposed in this order have a mean cosine of +0.79.", "In a classical Monte Carlo (UppASD) the cooled state orders at 4.5 K, against 9.1 K in mean field. Since that state isn't the collinear order that was calculated, neither of its temperatures is given as a value. In one direction the order has next to no stiffness, so the Monte Carlo's figure depends much on the shape of the sample that was simulated, and isn't given as a value."]}, "run_times": {"this_property": ["r²SCAN+U single point, 17 runs (spin-polarised): from 9 s (26 atoms, 36 k-points) to 25 s (52 atoms, 18 k-points) on 16 vCPUs (AMD EPYC), summing to 4.5 min.", "UppASD, classical Heisenberg Monte Carlo temperature scan with the model's ground state (2 spins and 16 couplings per cell, supercells of some thousands of spins): 1.8 min on 16 vCPUs (AMD EPYC).", "Together these used 1.7 vCPU-hours."]}}